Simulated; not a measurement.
{"formula": "AcMg2Ag", "space_group": "Cmcm", "property": "optical response and colour of a metal", "method": {"name": "r²SCAN", "program": "dft", "known_error": "In our tests on 21 metals, its reflectance near 633 nm missed the measured one by 4 percentage points in the median, but by 19 to 28 in copper, TiN and AuAl₂, and in an earlier test by 38 in VN."}, "notes": ["The spectrum is that of independent particles, without local fields or spin–orbit coupling. The free electrons' damping isn't calculated, but taken as 0.1 eV. The transitions between bands are smeared by 0.1 eV, and their lifetimes, which would smooth peaks and dips, are left out.", "A reflectance is a flat surface's at normal incidence, and the colour is that of its mirror reflection in daylight. They and ε are means over polarisations. The film is free-standing and has that mean ε, and the sunlight is AM1.5G. The sphere is far smaller than the wavelength, and a value for a range is a mean over photon energy.", "r²SCAN puts the filled d bands of Ag too high, so any transitions from them begin too low, in a true metal by some tenths of an eV.", "The lowest plasmon is taken as the first energy at which ε₁ rises through zero with an ε₂ under 2, or under 5 if that zero is sharp. The strongest peak of energy loss can lie far higher. Over 8 eV ε₁ often grazes zero, so the plasmon can be many eV wide, and another zero could have counted. Its energy hasn't been tested against measurement."], "values": {"unscreened_plasma_energy_of_free_electrons_eV": 3.69, "least_unscreened_plasma_energy_over_polarisations_eV": 3.27, "polarisation_of_plasmon_and_onset": "along a", "lowest_plasmon_eV": 10.76, "interband_onset_eV": null, "reflectance_percent": {"450 nm": 63, "550 nm": 69, "633 nm": 68, "650 nm": 68}, "permittivity_at_633_nm": {"ε1": -13, "ε2": 23}, "interband_ε2": {"0.5 eV": 65, "0.75 eV": 49, "1 eV": 34, "1.25 eV": 33, "1.5 eV": 31, "2 eV": 22, "3 eV": 8.5, "5 eV": 2.3}, "plasmonic_quality_−ε1/ε2_at_633_nm": 0.56, "colour_CIELAB": {"L*": 86, "a*": -1, "b*": 4, "C*": 4}, "sunlight_absorbed_by_an_opaque_piece_percent": 33, "daylight_through_a_10_nm_film_percent": 23, "width_of_hyperbolic_range_eV": 0.0, "absorption_of_a_small_sphere_in_water_um2_per_um3": {"400 to 700 nm": 17, "700 to 1350 nm": 4.4}, "mean_interband_ε2_from_800_to_2500_nm": 41}, "structure": {"cell": {"a": 4.718, "b": 11.064, "c": 8.287}, "sites": [["Ac", "4c", 0, 0.0573, 0.25], ["Mg", "8f", 0, 0.3459, 0.0567], ["Ag", "4c", 0, 0.7719, 0.25]], "relaxed_in": "r²SCAN", "starting_structure": "a calculated one from the Open Quantum Materials Database"}, "ground_state": {"method": "r²SCAN", "program": "dft", "energy_above_hull_meV_per_atom": 0, "magnetic_order": "none"}, "notes_on_the_results": {"notes": ["The free electrons' plasma energy is 3.69 eV (4.4 along a, 3.3 along b and 3.3 along c). The plasmon is given for light polarised along a, where the crystal conducts best. With the transitions between bands, the lowest plasmon lies at 10.76 eV, where that polarisation's ε₁ rises through zero and ε₂, with the free electrons' part, is 0.44.", "For light polarised along a, the ε₂ of the transitions between bands is already over 1 at 0.3 eV, the lowest energy that is looked at, so no onset is given. A clear window, in which it stays under 1 just above the plasmon, is looked for only where the plasmon lies under 5 eV.", "At 633 nm, depending on the polarisation, it reflects 67% along a, 73% along b and 65% along c, a contrast of 8 points.", "Between 0.5 and 5 eV, a small sphere of it in water absorbs with its most prominent peak at 4.88 eV, where its cross-section for each volume is 197 μm² per μm³ and ε is −2.8 + 2.1i for the polarisation that absorbs most. The sphere's plasmon needs ε₁ near −3.5 and a small ε₂.", "From 0.93 eV to 1.42 eV, ε₁ is negative for one polarisation and positive for another, and that is the widest of several such stretches. But to count as hyperbolic it has to be larger in size than ε₂ in both, and no such range is 0.05 eV wide. Within that stretch it comes nearest at 1.20 eV, where ε is −13 + 28i along a, 5.7 + 42i along b and −0.11 + 29i along c."]}, "run_times": {"this_property": ["r²SCAN single point with independent-particle optics (8 atoms, 288 k-points, 84 empty bands, k·p interpolation between the k-points): 15 min on 4 vCPUs (AMD EPYC)."]}}